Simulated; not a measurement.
{"material": "amorphous SiO₂/largely crystalline HfO₂ with an oxide layer of 75% W and 25% Nb", "family": "dipole layers between amorphous silica and largely crystalline hafnia", "design": {"dopant": "W", "codopant": "Nb", "share": 25}, "added_cations_1e14_per_cm2": {"Nb": 1.81, "W": 5.44}, "method": "Learned potentials made this structure. NEP89 quenched the two films, and PET-MAD relaxed them, and then, with every mass set to 25 u, melted the middle of the stack at 5000 K, held it at 3200 K for 4.5 ps, cooled it to 1400 K in 9 ps and then to 100 K, and relaxed it. r²SCAN at 500 eV (PAW, Γ point, dipole correction) then relaxed it for up to 12 steps, towards 0.12 eV/Å. Atoms tagged 0 stayed where the potentials put them, and those tagged 2 moved as one body. The undoped stacks' and crystalline oxides' values were calculated beforehand in the DFT code, with the same PAW files. A threshold shift is the vacuum step of a blank, which is the same stack with a layer of HfO₂, less this stack's.", "check_against_measurements": "This method missed its check: for six elements, differences between mean shifts were 0.32 V off, where 0.25 was allowed and predicting no change gives 0.44. That supports a large change's direction, and not its size. The other quantities are unchecked. No measured shift was compared for Nb. No measured shift was compared for W.", "limits": "There is no silicon channel, gate metal or fixed charge, and the layer was put at the interface by hand. The potentials have no explicit long-range electrostatics. PET-MAD's energies favour large dipoles more than r²SCAN's do, so it probably exaggerates differences between layers. The slab's free faces can set its gap. The melt's height is fixed by an assumed volume for each oxide, which the added thickness mostly repeats.", "note": "This is one small glass. Its step scatters from glass to glass by 0.6 to 1.2 V, depending on the layer, so only the mean of many is a prediction. A state's shares are as the DFT code divides it among the atoms, and another division would give other shares.", "zero_of_the_shifts": "The blank only adds HfO₂ to HfO₂, which should shift nothing, yet its vacuum step lies 0.26 ± 0.05 V from that of the stack with no layer, for an unknown cause. So the zero of these shifts is unsure by about that much, and those from the blank were mostly more negative than the measured ones. This layer's mean shift is negative from the blank and positive from the stack with no layer, so the calculation doesn't show which way it moves a threshold.", "threshold_shift_of_all_cells_V": {"mean": -0.154, "standard_error": 0.077, "cells": 127, "mean_from_the_stack_with_no_layer": 0.11}, "r2SCAN": {"vacuum_step_hafnia_less_silica_eV": -2.535, "slab_gap_eV": 2.664, "highest_filled_state_shares": {"Si": 0.04, "O": 0.96, "Hf": 0.0, "Nb": 0.0, "W": 0.0}, "lowest_empty_state_shares": {"Si": 0.0, "O": 0.36, "Hf": 0.04, "Nb": 0.23, "W": 0.36}, "threshold_shift_V": 0.841, "largest_force_left_eV_per_angstrom": 0.061, "dopants": {"Nb": {"effective_coordination_number": 5.65, "oxygen_bond_angstrom": 1.966, "share_of_its_oxygens_on_Si": 0.33, "share_of_its_oxygens_on_Hf": 0.5}, "W": {"effective_coordination_number": 4.31, "oxygen_bond_angstrom": 1.815, "share_of_its_oxygens_on_Si": 0.19, "share_of_its_oxygens_on_Hf": 0.54}}, "Si_O_Si_bridges": 43, "oxygens_on_one_Si": 10, "O_O_bonds": 0}, "structure_from_the_learned_potentials": {"cell_angstrom": [10.5, 10.5, 31.0], "elements": "Si O O O O O Si O O O O O Si Si O Si O O O Si O O O Si O Si Si Si O O Si Si O Si Si Si O O O Si Si O Si O O Si O O O O O Si O Si O O O O Si O Si O Si O O O O O O O O O O O O O O O Hf Hf O O O O O Hf Hf Hf Hf O O O O O O O Hf O Hf Hf O Hf O Hf Hf O O O O O Hf O O O O O O Hf O O O Hf O O Hf Hf O Hf O O Hf O Hf Hf O Hf O O O O O O Hf Hf O O O O O Nb W W W O O O O O O O O W O O O O Nb W O W O O O O O", "tags": "1101111100111111100001001000011101100010000010000010101010100010111001111112221212212121112122112122222122211121121221121211111222122122111222111111111111111111111111111111111", "positions_angstrom": [[9.711, 2.831, 11.633], [2.158, 5.688, 18.112], [5.498, 1.942, 8.01], [5.174, 8.336, 12.048], [8.272, 2.164, 15.297], [3.619, 7.172, 10.421], [2.399, 6.496, 9.653], [10.455, 5.886, 11.406], [8.62, 5.064, 6.911], [3.021, 6.167, 8.217], [2.573, 0.56, 12.432], [5.883, 5.495, 12.287], [4.613, 8.404, 10.566], [7.725, 1.84, 13.766], [2.522, 4.648, 15.719], [6.001, 4.38, 13.505], [5.94, 8.456, 9.611], [2.45, 4.68, 6.008], [6.457, 4.384, 8.24], [3.416, 8.642, 6.472], [3.221, 0.674, 7.65], [8.425, 5.883, 9.382], [1.993, 8.897, 7.268], [6.089, 3.212, 7.188], [7.203, 5.266, 14.212], [8.752, 9.887, 7.533], [2.376, 6.126, 6.702], [6.188, 8.374, 8.023], [5.011, 3.895, 6.185], [5.152, 0.45, 12.195], [1.965, 5.894, 16.554], [3.806, 0.53, 11.319], [9.232, 0.253, 6.233], [8.923, 5.612, 10.906], [7.05, 6.446, 13.041], [0.744, 7.982, 7.794], [3.233, 3.182, 8.003], [9.786, 8.64, 7.705], [1.122, 7.484, 9.321], [7.53, 5.58, 8.027], [8.826, 3.444, 6.812], [0.48, 1.343, 7.851], [0.002, 1.269, 6.291], [3.533, 9.895, 5.441], [2.11, 5.127, 10.471], [3.462, 3.5, 6.404], [7.404, 2.807, 6.34], [4.726, 8.61, 7.405], [8.807, 0.345, 8.852], [3.287, 2.171, 5.497], [5.178, 2.532, 16.16], [3.953, 1.818, 8.552], [0.617, 3.468, 12.107], [2.821, 0.724, 6.044], [2.143, 5.197, 13.132], [9.991, 2.781, 5.884], [6.547, 2.864, 13.337], [9.069, 2.975, 8.354], [2.944, 4.264, 14.221], [6.768, 6.92, 7.604], [9.789, 1.638, 8.911], [0.836, 6.633, 6.864], [1.214, 4.942, 11.809], [7.237, 9.408, 7.359], [3.682, 9.716, 10.379], [10.175, 1.849, 10.435], [8.696, 4.012, 11.174], [3.229, 7.18, 5.791], [1.272, 0.677, 5.53], [8.145, 6.617, 11.882], [0.452, 8.151, 19.547], [3.784, 1.705, 10.16], [8.679, 7.064, 20.22], [6.275, 1.836, 21.62], [9.012, 9.01, 21.89], [10.09, 5.442, 25.51], [2.033, 5.448, 25.549], [7.601, 3.7, 23.741], [2.538, 1.962, 20.187], [0.884, 0.193, 25.129], [4.727, 9.442, 14.696], [10.127, 3.692, 23.552], [2.034, 8.942, 25.549], [3.772, 1.976, 21.873], [4.834, 5.454, 25.49], [10.374, 0.247, 21.426], [3.465, 8.947, 24.014], [10.456, 3.74, 21.399], [2.578, 5.28, 20.004], [6.553, 0.083, 19.95], [4.836, 1.953, 25.492], [3.736, 8.945, 21.874], [10.126, 7.194, 23.553], [4.875, 7.199, 23.532], [1.0, 1.934, 21.732], [8.946, 1.992, 21.527], [8.718, 5.45, 24.037], [6.058, 7.686, 19.663], [8.717, 1.95, 24.036], [0.885, 7.195, 25.131], [7.603, 7.202, 23.741], [6.126, 0.202, 25.124], [4.834, 8.951, 25.488], [2.437, 9.034, 20.127], [0.886, 3.694, 25.131], [2.346, 0.194, 23.731], [4.874, 3.697, 23.536], [3.07, 0.748, 15.83], [1.989, 9.358, 14.774], [8.97, 5.315, 21.937], [6.127, 3.701, 25.124], [1.352, 3.607, 19.931], [6.265, 8.916, 21.818], [7.274, 5.452, 25.554], [3.365, 7.226, 20.018], [2.349, 3.697, 23.734], [10.09, 8.95, 25.508], [0.131, 9.678, 18.236], [7.184, 5.72, 18.553], [2.036, 1.943, 25.548], [0.46, 6.306, 16.017], [6.127, 7.202, 25.121], [3.01, 2.083, 18.176], [10.394, 7.844, 13.754], [4.982, 7.261, 21.365], [3.582, 9.161, 16.378], [3.706, 0.149, 20.012], [3.466, 1.946, 24.017], [7.277, 1.953, 25.559], [7.599, 0.203, 23.742], [5.226, 3.71, 21.469], [7.274, 8.953, 25.554], [3.465, 5.449, 24.016], [5.09, 0.126, 21.478], [2.346, 7.197, 23.729], [8.717, 8.952, 24.035], [1.101, 9.02, 21.741], [5.816, 2.081, 18.815], [10.227, 3.726, 16.737], [4.874, 0.2, 23.535], [10.094, 1.944, 25.505], [10.125, 0.19, 23.55], [10.376, 7.364, 21.42], [7.637, 8.889, 20.288], [7.003, 3.62, 20.303], [2.592, 2.687, 14.023], [10.464, 0.975, 17.24], [1.002, 5.668, 21.314], [1.156, 0.31, 19.783], [5.921, 9.507, 13.37], [7.908, 5.304, 20.193], [9.336, 2.287, 16.796], [4.648, 1.635, 17.524], [4.936, 10.35, 17.367], [7.261, 0.307, 13.814], [2.601, 7.308, 15.93], [7.844, 8.779, 18.156], [8.984, 1.98, 12.772], [5.11, 7.792, 17.007], [7.634, 6.932, 16.256], [6.922, 7.9, 13.732], [0.702, 8.014, 15.232], [9.32, 4.284, 19.741], [9.082, 0.027, 19.759], [0.481, 1.102, 14.541], [3.919, 3.746, 19.982], [7.525, 1.698, 20.031], [6.756, 7.404, 17.629], [10.174, 8.931, 16.394], [2.153, 0.908, 14.261], [2.14, 9.286, 17.922], [4.528, 4.378, 14.129], [6.357, 5.6, 21.375], [3.836, 5.44, 21.865], [8.317, 2.298, 18.281]]}, "structure_after_r2SCAN": {"cell_angstrom": [10.5, 10.5, 31.0], "elements": "Si O O O O O Si O O O O O Si Si O Si O O O Si O O O Si O Si Si Si O O Si Si O Si Si Si O O O Si Si O Si O O Si O O O O O Si O Si O O O O Si O Si O Si O O O O O O O O O O O O O O O Hf Hf O O O O O Hf Hf Hf Hf O O O O O O O Hf O Hf Hf O Hf O Hf Hf O O O O O Hf O O O O O O Hf O O O Hf O O Hf Hf O Hf O O Hf O Hf Hf O Hf O O O O O O Hf Hf O O O O O Nb W W W O O O O O O O O W O O O O Nb W O W O O O O O", "tags": "1101111100111111100001001000011101100010000010000010101010100010111001111112221212212121112122112122222122211121121221121211111222122122111222111111111111111111111111111111111", "positions_angstrom": [[9.666, 2.953, 11.614], [2.024, 6.199, 18.065], [5.498, 1.942, 8.01], [5.122, 8.546, 12.101], [8.181, 2.656, 15.252], [3.623, 7.252, 10.432], [2.424, 6.542, 9.651], [10.457, 6.005, 11.379], [8.62, 5.064, 6.911], [3.021, 6.167, 8.217], [2.573, 0.793, 12.42], [5.886, 5.842, 12.28], [4.604, 8.497, 10.593], [7.603, 2.183, 13.767], [2.425, 5.037, 15.708], [5.968, 4.772, 13.53], [5.922, 8.498, 9.62], [2.45, 4.68, 6.008], [6.457, 4.384, 8.24], [3.416, 8.642, 6.472], [3.221, 0.674, 7.65], [8.432, 5.96, 9.352], [1.993, 8.897, 7.268], [6.089, 3.212, 7.188], [7.209, 5.629, 14.211], [8.752, 9.887, 7.533], [2.376, 6.126, 6.702], [6.188, 8.374, 8.023], [5.011, 3.895, 6.185], [5.151, 0.645, 12.163], [1.863, 6.32, 16.493], [3.791, 0.648, 11.303], [9.232, 0.253, 6.233], [8.929, 5.745, 10.875], [7.098, 6.764, 12.987], [0.744, 7.982, 7.794], [3.233, 3.182, 8.003], [9.786, 8.64, 7.705], [1.132, 7.506, 9.323], [7.53, 5.58, 8.027], [8.826, 3.444, 6.812], [0.48, 1.343, 7.851], [0.002, 1.269, 6.291], [3.533, 9.895, 5.441], [2.122, 5.18, 10.481], [3.462, 3.5, 6.404], [7.404, 2.807, 6.34], [4.726, 8.61, 7.405], [8.807, 0.345, 8.852], [3.287, 2.171, 5.497], [5.044, 2.961, 16.145], [3.953, 1.818, 8.552], [0.579, 3.582, 12.112], [2.821, 0.724, 6.044], [2.075, 5.428, 13.117], [9.991, 2.781, 5.884], [6.444, 3.234, 13.34], [9.069, 2.975, 8.354], [2.94, 4.62, 14.239], [6.768, 6.92, 7.604], [9.789, 1.638, 8.911], [0.836, 6.633, 6.864], [1.192, 5.051, 11.796], [7.237, 9.408, 7.359], [3.666, 9.812, 10.4], [10.12, 1.92, 10.451], [8.682, 4.157, 11.162], [3.229, 7.18, 5.791], [1.272, 0.677, 5.53], [8.192, 6.812, 11.823], [0.232, 8.789, 19.552], [3.771, 1.798, 10.154], [8.476, 7.698, 20.251], [6.08, 2.484, 21.626], [8.823, 9.67, 21.885], [9.901, 6.113, 25.5], [1.844, 6.118, 25.54], [7.412, 4.37, 23.732], [2.336, 2.603, 20.131], [0.696, 0.863, 25.12], [4.663, 9.716, 14.703], [9.939, 4.362, 23.543], [1.846, 9.612, 25.54], [3.57, 2.642, 21.848], [4.646, 6.124, 25.482], [10.18, 0.896, 21.397], [3.277, 9.617, 24.005], [10.272, 4.379, 21.391], [2.382, 5.925, 19.984], [6.341, 0.714, 19.958], [4.648, 2.624, 25.483], [3.541, 9.601, 21.862], [9.938, 7.864, 23.544], [4.687, 7.869, 23.523], [0.805, 2.57, 21.698], [8.741, 2.662, 21.545], [8.529, 6.12, 24.028], [5.886, 8.323, 19.672], [8.529, 2.62, 24.027], [0.697, 7.865, 25.122], [7.414, 7.872, 23.732], [5.937, 0.872, 25.115], [4.646, 9.622, 25.479], [2.248, 9.683, 20.115], [0.698, 4.364, 25.122], [2.158, 0.864, 23.722], [4.686, 4.368, 23.527], [2.991, 1.15, 15.837], [1.924, 9.768, 14.746], [8.77, 5.948, 21.937], [5.939, 4.371, 25.115], [1.158, 4.254, 19.924], [6.068, 9.568, 21.825], [7.086, 6.122, 25.544], [3.163, 7.874, 20.007], [2.161, 4.368, 23.725], [9.902, 9.62, 25.499], [-0.002, 10.217, 18.144], [7.042, 6.337, 18.559], [1.848, 2.614, 25.54], [0.368, 6.736, 15.924], [5.939, 7.872, 25.112], [2.809, 2.657, 18.127], [10.319, 8.302, 13.693], [4.793, 7.914, 21.346], [3.49, 9.606, 16.372], [3.508, 0.795, 20.003], [3.278, 2.617, 24.008], [7.089, 2.624, 25.55], [7.411, 0.874, 23.733], [5.005, 4.351, 21.446], [7.086, 9.623, 25.546], [3.277, 6.119, 24.007], [4.894, 0.778, 21.47], [2.158, 7.867, 23.72], [8.529, 9.623, 24.026], [0.908, 9.679, 21.729], [5.57, 2.661, 18.829], [10.065, 4.276, 16.767], [4.685, 0.87, 23.526], [9.906, 2.614, 25.496], [9.937, 0.86, 23.541], [10.185, 8.021, 21.414], [7.45, 9.544, 20.291], [6.773, 4.264, 20.276], [2.726, 3.023, 13.989], [10.218, 1.523, 17.189], [0.797, 6.321, 21.295], [0.948, 0.93, 19.73], [5.889, 9.772, 13.384], [7.715, 5.928, 20.235], [9.123, 2.87, 16.806], [4.453, 2.128, 17.524], [4.77, 10.836, 17.43], [7.098, 0.672, 13.944], [2.503, 7.739, 15.903], [7.739, 9.372, 18.175], [8.851, 2.168, 12.753], [4.96, 8.266, 17.075], [7.483, 7.549, 16.233], [7.036, 8.247, 13.634], [0.613, 8.456, 15.176], [9.114, 4.89, 19.755], [8.832, 0.732, 19.794], [0.492, 1.553, 14.424], [3.718, 4.394, 19.948], [7.327, 2.326, 20.039], [6.648, 7.988, 17.641], [10.089, 9.398, 16.331], [2.153, 1.28, 14.207], [1.976, 9.815, 17.908], [4.514, 4.875, 14.199], [6.158, 6.239, 21.389], [3.637, 6.089, 21.85], [8.067, 2.907, 18.272]]}, "run_times": ["melt and quench of 2 cells with the learned potential PET-MAD, 64 runs (175 atoms): 2,221 to 6,387 s each on 4 vCPUs (AMD EPYC, Intel Xeon).", "r²SCAN relaxation, 128 runs (175 atoms): 112 to 1,471 s each on 16 vCPUs (AMD EPYC, Intel Xeon).", "HSE06 single point, 4 runs (175 atoms): 628 to 1,194 s each on 16 vCPUs (AMD EPYC, Intel Xeon)."]}